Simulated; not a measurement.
{"material": "amorphous La₅₃Al₂₉Sr₁₈ oxide", "nominal_atomic_percent": {"Al": 12.03, "La": 21.99, "O": 58.51, "Sr": 7.47}, "how_its_cells_were_made": "The learned potential PET-MAD-S 1.6 cooled 6 melts of about 100 atoms (starting temperature 3700 to 4400 K) at 81 to 96 K/ps, with its pressure corrected to DFT's, to 45% of their starting temperature, and then to 300 K in a few ps. VASP, in r²SCAN+rVV10 without spin, then relaxed each glass's atoms and volume at 0 K. Springs kept the hot anions from pairing. So fast a quench leaves more disorder than a real glass has, and the composition may really crystallise or unmix.", "cells": 6, "density": {"method": "The volume that VASP's r²SCAN+rVV10 gave after the learned potential's quench.", "known_error": "It was 4% from the measured density (root mean square) in 45 oxide glasses and dense films.", "g_per_cm3": 5.22}, "thermal_conductivity": {"method": "Calculated by the harmonic theory of Allen and Feldman, in r²SCAN+rVV10 without spin, by our plane-wave PAW DFT code. That relaxed each cell's atoms again at its volume, to 0.003 eV/Å, and found its force constants by perturbation theory, at 500 eV and Γ. They were interpolated to 4×4×4 wavevectors, with the long-ranged forces of the Born charges. A mode's diffusivity sums its couplings to the others by the heat flux, and we gave that sum's delta function a Gaussian's standard deviation of 0.87 to 0.92 meV, which is four spacings of the lower half of the modes. The modes have Bose–Einstein statistics, and the structure is frozen at every temperature. Anharmonicity, the long free paths of sound waves, any electrons' heat and a film's interfaces are left out.", "known_error": "It usually reads low, and it failed its check on films. For about 55 bulk oxide glasses at room temperature, it gave a median 0.8 of the measured value, and 0.65 to 1.1 for eight in ten. About a quarter of those were measured as diffusivities, which we multiplied by our own heat capacities. For 19 oxide and nitride films the median was 0.8 too, but that range was 0.5 to 1.6, and it predicted the changes between one laboratory's films no better than assuming none. In–Zn and In–Ga–Zn oxides read 0.45 to 0.75, and no oxide of Hf or Zr could be checked. Other temperatures are nearly unchecked, and the cold values can be much lower still, as Si₃N₄'s was at 100 K.", "numerical_tests": "In tests on three to fourteen oxide cells each, other k-points, a higher cutoff or HSE06 moved the value at 300 K by under 2%. Twice the atoms moved Al₂O₃'s by 2%, and SiO₂'s by −1 ± 8%. VASP's force constants, with our own sum, agreed within 3% in two cells.", "cautions": ["Some of these results are doubtful; see the notes after them."], "at_300_k_w_per_m_k": 0.704, "its_standard_error_over_the_cells": 0.01, "by_cell_at_300_k_w_per_m_k": {"1": 0.673, "2": 0.702, "3": 0.717, "4": 0.738, "5": 0.679, "6": 0.715}, "thermal_diffusivity_at_300_k_mm2_per_s": 0.338, "by_temperature_w_per_m_k": {"100 K": 0.402, "150 K": 0.53, "200 K": 0.613, "250 K": 0.667, "300 K": 0.704, "400 K": 0.747, "500 K": 0.771, "600 K": 0.785}, "notes_on_the_results": {"cautions": ["In cell 2, some interpolated modes away from Γ are imaginary, and are left out."]}}, "minimum_thermal_conductivity": {"method": "Cahill and Pohl's formula, for comparison, with the speeds of sound from Voigt's averages of VASP's r²SCAN+rVV10 elastic constants. For those a learned potential proposed how the ions follow a strain.", "known_error": "For about 75 oxides and nitrides, the value at 300 K was a median 1.0 times the measured one, and 0.7 to 1.6 for eight in ten. Such cells' Young's moduli average about a fifth under the measured ones, so the speeds are probably a tenth low.", "longitudinal_and_transverse_speeds_km_per_s": [4.72, 2.37], "at_300_k_w_per_m_k": 0.77, "at_high_temperature_w_per_m_k": 0.83}, "thermodynamics": {"method": "Our harmonic sums over the same r²SCAN+rVV10 modes of our DFT code, at constant volume.", "known_error": "They weren't checked against measurements. They leave out anharmonicity, expansion, the glass transition and the configurational entropy.", "heat_capacity_j_per_g_k": {"100 K": 0.195, "150 K": 0.274, "200 K": 0.33, "250 K": 0.37, "300 K": 0.399, "400 K": 0.436, "500 K": 0.456, "600 K": 0.469}, "vibrational_entropy_at_300_k_j_per_k_and_mole_of_atoms": 23.6, "zero_point_energy_mev_per_atom": 60.0}, "vibrations": {"method": "Our sums over the same harmonic r²SCAN+rVV10 modes and Allen–Feldman diffusivities of our DFT code, with the cells pooled. A participation ratio is 1 where all atoms share a mode's energy equally.", "known_error": "They weren't checked against measurements. In four cells of various glasses, VASP's wavenumbers agreed within about 5 cm⁻¹ (root mean square). So small a cell describes the lowest band poorly, and overstates a localised mode's participation ratio.", "columns": ["per cent of the modes", "their mean diffusivity in mm²/s", "per cent of the conductivity at 300 K", "their mean participation ratio at Γ", "per cent of the infrared intensity at Γ, by the Born charges of every cell"], "by_wavenumber_per_cm": {"0 to 50": [3.0, 0.718, 7.9, 0.2, 0.3], "50 to 100": [10.8, 0.472, 18.8, 0.25, 1.9], "100 to 150": [11.7, 0.393, 16.6, 0.29, 4.4], "150 to 200": [10.5, 0.312, 11.6, 0.39, 9.9], "200 to 250": [9.7, 0.27, 8.8, 0.41, 14.1], "250 to 300": [9.0, 0.287, 8.4, 0.36, 13.1], "300 to 350": [8.2, 0.316, 8.0, 0.34, 9.9], "350 to 400": [6.9, 0.339, 6.7, 0.36, 9.3], "400 to 450": [5.6, 0.346, 5.1, 0.37, 4.6], "450 to 500": [4.7, 0.33, 3.8, 0.32, 3.5], "500 to 550": [3.9, 0.201, 1.8, 0.23, 2.2], "550 to 600": [1.6, 0.077, 0.3, 0.13, 1.2], "600 to 650": [1.4, 0.051, 0.1, 0.1, 1.7], "650 to 700": [3.4, 0.089, 0.5, 0.1, 5.9], "700 to 750": [3.6, 0.124, 0.7, 0.11, 6.9], "750 to 800": [3.2, 0.154, 0.7, 0.11, 6.1], "800 to 850": [1.8, 0.138, 0.3, 0.07, 3.4], "850 to 900": [0.7, 0.079, 0.1, 0.04, 1.3], "900 to 950": [0.2, 0.015, 0.0, 0.02, 0.2], "950 to 1000": [0.1, 0.005, 0.0, 0.02, 0.1]}}, "dielectric_response": {"method": "Perturbation theory in r²SCAN+rVV10 by our DFT code, on a shifted 2×2×2 mesh, with the ions' part from the harmonic modes at Γ. One soft mode can dominate that part in a cell, so these are medians over every cell.", "known_error": "These weren't themselves checked against measurements. In 356 oxide cells both constants were a median 2% above those of a method in VASP, whose static constant erred by about 25% against measured oxides. That one was 1.6 to 1.8 times too high for five of nine films with much La or Zr, and only 0.4 to 0.6 of the four highest measured constants, those of Nb₂O₅, SrTa₂O₆, LaLuO₃ and a bismuth borate.", "electronic_dielectric_constant": 3.71, "static_dielectric_constant": 19.9, "mean_born_charges_e": {"Al": 2.58, "La": 3.95, "O": -2.33, "Sr": 2.48}}, "run_times": ["r²SCAN+rVV10 relaxation, perturbation theory with a field and Allen–Feldman sums in our DFT code, 6 runs (99 to 101 atoms): 555 to 639 s each on 16 vCPUs (AMD EPYC)."]}